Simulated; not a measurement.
{"formula": "BaHf(PO4)2", "space_group": "C2/m", "property": "point defect", "of": {"defect": "K on Ba's site"}, "method": {"name": "r²SCAN supercell at one k-point, searched from several starting structures in PBEsol, corrected for its size, and set against HSE06's band edges", "program": "VASP 6.6.1, with our DFT code for the band edges and the permittivity, and pydefect 0.10.1 for the correction", "known_error": "Twenty-four acceptors' levels were 0.26 eV from measured ones on average, and mostly too deep, and localised holes were up to 0.8 eV too deep; formation energies were 0.5 eV off for Schottky and Frenkel pairs, nearly all in halides, and a like calculation of neutral oxygen vacancies was 0.8 eV off."}, "notes": ["Charges from +1 to −1 were calculated, in a supercell of 48 atoms whose images lie 9.5 Å apart. There, at one mean-value k-point, away from Γ, VASP relaxed nine defect structures with PBEsol, and then, with r²SCAN, the best at each charge that the defect held. A relaxation stops, often at its first step in the second functional, once it is predicted to gain under 4 meV more in the first or 8 meV in the second, and that gain is counted. One that runs out of steps may have up to 50 meV left. The size correction (after Kumagai and Oba) uses a static permittivity of 8.1 to 17.8 by axis.", "The remaining notes are on the crystal's structure and ground state.", "The gap in r²SCAN is typically 20 to 30% too narrow, by our tests."], "caution": "Some of these results are doubtful; see the notes after them.", "structure": {"cell": {"a": 8.546, "b": 5.313, "c": 7.892, "beta": 93.46}, "sites": [["Ba", "2a", 0, 0, 0], ["Hf", "2c", 0, 0, 0.5], ["P", "4i", 0.3636, 0, 0.719], ["O", "4i", 0.2282, 0, 0.5828], ["O", "4i", 0.313, 0, 0.8991], ["O", "8j", 0.0349, 0.2637, 0.3111]], "relaxed_in": "r²SCAN", "starting_structure": "a calculated one from the Materials Project"}, "values": {"host_band_gap_eV": 6.82, "stable_charges": [0, -1], "further_charges_may_be_stable": true, "transition_levels": [{"charges": "0/-1", "above_valence_band_eV": 1.67, "below_conduction_band_eV": 5.15, "kind": "hole localised at the defect"}], "formation_energy_with_fermi_level_at_valence_band_top_eV": {"0": 1.54, "-1": 3.21}, "formation_energy_with_fermi_level_in_mid_gap_eV": -0.21, "growth_for_these_energies": {"favours_the_defect": "most", "chemical_potentials_from_elements_at_0_K_eV": {"K": -4.08, "Ba": -7.38}, "in_equilibrium_with": ["O₂ gas at 1000 K and 1 bar", "solid Ba₂P₂O₇ from the Materials Project", "solid KHf₂(PO₄)₃ (structure by analogy)"]}, "unpaired_electrons": {"0": 1, "-1": 0}, "capture_of_a_carrier": {"charge_before": 0, "captures": "electron", "zero_phonon_line_eV": 5.15, "relaxation_energy_eV": 1.57, "mean_phonon_energy_meV": 83, "huang_rhys_factor": null, "classical_barrier_to_nonradiative_capture_eV": 2.05, "emission_peak_if_radiative_eV": 3.59, "emission_width_at_300_K_eV": 0.89}}, "ground_state": {"method": "r²SCAN", "program": "our DFT code", "energy_above_hull_meV_per_atom": 0, "magnetic_order": "none"}, "notes_on_the_results": {"notes": ["Aligned by the mean electrostatic potential, HSE06's valence-band top lies 0.81 eV below r²SCAN's, and its conduction-band bottom 0.43 eV above r²SCAN's, whose gap is 5.58 eV with the supercell's settings. These values leave out spin–orbit coupling, which narrows the ground state's gap by 0.02 eV. Unless it is said below, a deep level stays put while those edges move, so its depth changes by that edge's shift.", "At the level (0/−1) the hole is localised on a single O (one with 2 Ba and 1 P neighbours). Its energy is taken from the orbital that it empties, in the distorted cell with that orbital filled, since r²SCAN would spread it out, and moves with the valence-band top from r²SCAN to HSE06. It isn't known whether the defect can turn positive, since no starting structure put a second hole into the first one's distortion.", "At a charge of −1, it has 10 O at 2.82 to 3.43 Å, where Ba had 10 O at 2.83 to 3.18 Å. At a charge of 0 the defect has the localised hole. 77% of its orbital is on one O, with 11% on another O nearby. The first O's bond to P, of 1.51 Å, lengthens by 0.08 Å, and its 2 bonds to Ba, of 2.81 to 3.02 Å, lengthen by between 0.21 and 0.31 Å.", "At a charge of 0 the defect can capture an electron from the conduction-band bottom, which frees 5.15 eV. The atoms then move, by 4.8 amu^½ Å in mass-weighted distance, and give 1.57 eV to phonons, so the emission peaks at 3.59 eV. Of that relaxation, 0.56 eV is the correction for the cell's size, mostly for the ions' polarisation beyond it. The motion and its forces are only those within the cell. By the forces that set off that motion, the phonons' mean energy is 83 meV, and so the Huang–Rhys factor is 19. That makes the band 0.85 eV wide at half its height in the cold, and 0.89 eV at 300 K. The two states' parabolas cross 2.1 eV up, which is the classical barrier to capture without light. Any error in HSE06's gap passes into these energies. Stiff modes rule the phonons' mean energy, and far softer ones the atoms' motion, so that Huang–Rhys factor can't be trusted. The electron is taken from its band's edge, though by this method it first traps itself in this crystal, by 0.84 eV, which would lower the zero-phonon line by as much. In our tests in GaN, this method's emission peaks were 0.15 to 0.9 eV too low.", "By this method a hole also traps itself in the perfect crystal, by 1.20 eV, so no more than the rest of its depth binds it to the defect.", "O₂ is taken as no richer than at 1000 K and 1 bar, and all else is at 0 K. With the Fermi level less than 3.62 eV below the conduction-band bottom its energy is below zero, so it would form until it had pushed the Fermi level back.", "Only the nearest neighbours are listed, so longer bonds may be left out. HSE06 often makes so wide a gap too narrow, by a few tenths of an eV or, in the widest, by over 2 eV, so levels may lie further from one edge or both than is given, and one just inside the true gap may be missed. The edges' error also passes into the formation energies of charged states, and of those with a shallow or localised carrier."]}, "run_times": {"this_property": ["Our DFT code, r²SCAN single point (12 atoms, 48 k-points): 9 s on 4 vCPUs (AMD EPYC).", "Our DFT code, HSE06 single point with band energies (12 atoms, 30 k-points, bands at 3 k-points): 56 s on 16 vCPUs (AMD EPYC).", "Our DFT code, r²SCAN single point with band energies (12 atoms, 108 k-points, bands at 4 k-points): 10 s on 4 vCPUs (AMD EPYC).", "Our DFT code, r²SCAN DFPT Γ-point phonons, permittivity and Born charges with their ground state (12 atoms, 48 k-points, further k-points of its own for the field's response): 26 s on 16 vCPUs (AMD EPYC).", "pydefect, finite-size charge corrections, 17 runs: 2 to 3 s each on 4 vCPUs (AMD EPYC), summing to 37 s.", "Its runs, timed or not, include those on the perfect crystal, and any on an element, but not those behind its hull of competing phases."]}}